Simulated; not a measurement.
{"formula": "Rb2ZnU3S8", "space_group": "R3m", "property": "orbital make-up of the electronic states", "method": {"name": "r²SCAN+rVV10, with Löwdin's projections of the states", "program": "our DFT code", "known_error": "In our tests on 61 crystals, our DFT code and VASP agreed within 0.05 eV on a centre and 1 point on a share nine times in ten, but another choice of orbitals often changes a share by 10 to 60% of itself, and typically moves a centre by 0.1 eV, or by 0.3 for an early metal's d and 0.7 for a metal's p."}, "notes": ["Our DFT code projects the states on free atoms' orbitals, made orthogonal by Löwdin's method, and our own script averages over energy, so counts and shares are approximate.", "A shell's centre is the mean energy of the middle 80% of its filled states, over all its element's atoms, and its marks are the means around their 10% and 90% points. Its count includes its share of the bonds, so a formally empty shell has one too.", "In our tests against measurement (in arXiv:1505.05245 and arXiv:2007.11150), r²SCAN put the d states of Zn and Cd 1.6 to 3.2 eV too high.", "Energies are from the valence-band top, and states are counted down to −12 eV, or −17 for Rb 4p, Zn 3d, U 6d and S 3p. A shell may have gaps between its marks, so its centre is a mean and needn't be a level. Weight in a distant band can pull a mark far out, and the centre too.", "In reality the 5f states of U are much changed by spin–orbit coupling and by correlation, which are left out, so their figures are only a rough guide.", "The shares of the highest filled and the lowest empty state are means over any states that are degenerate with them. Those within 0.3 eV can differ, since a flatter band nearby can outweigh that state.", "The rest of the states lies in shells that aren't named, such as most elements' outer s, or in no orbital, as between the atoms. Most metals' empty p shells aren't projected on, so their neighbours' counts and shares take in part of that weight.", "The d shell of U is wide enough to take in part of the neighbours' states, so its weight in the filled states can be too high.", "These states are calculated without spin–orbit coupling, which would split Rb 4p.", "The remaining notes are on the crystal's structure and ground state.", "A partly filled 5f shell has several states in r²SCAN, and a calculation can end in one that is up to 0.1 eV per atom above the lowest, with another gap and another ranking of the magnetic orders.", "The ground state's moments on uranium are the spins alone, without the orbital moments that spin–orbit coupling brings. The real moments on uranium, and their order, may be quite different, or they may vanish.", "r²SCAN puts the filled 5f levels of uranium too high and the empty ones too low, so the real gap may be much wider than r²SCAN's.", "With spin–orbit coupling a gap in r²SCAN+rVV10 is usually too narrow, so it needn't be nearer the real one than the gap without.", "r²SCAN+rVV10 can choose the wrong magnetic order, or give one to a crystal that really has none."], "caution": "The crystal's structure or ground state is in some doubt; see the notes after the results.", "structure": {"cell": {"a": 8.006, "c": 24.047}, "sites": [["Rb", "3a", 0, 0, 0], ["Rb", "3a", 0, 0, 0.3562], ["Zn", "3a", 0, 0, 0.5506], ["U", "9b", 0.168, 0.832, 0.8311], ["S", "3a", 0, 0, 0.2241], ["S", "3a", 0, 0, 0.7736], ["S", "9b", 0.1552, 0.8448, 0.1058], ["S", "9b", 0.1656, 0.8344, 0.5614]], "relaxed_in": "r²SCAN+rVV10", "starting_structure": "a calculated one from the Alexandria database"}, "values": {"filled_shells": {"Rb 4p": {"electrons_per_atom": 6.0, "centre_eV": -11.31, "lower_mark_eV": -11.8, "upper_mark_eV": -11.1}, "Zn 3d": {"electrons_per_atom": 10.0, "centre_eV": -7.43, "lower_mark_eV": -7.5, "upper_mark_eV": -7.2}, "U 6d": {"electrons_per_atom": 2.3, "centre_eV": null, "lower_mark_eV": null, "upper_mark_eV": -2.4}, "U 5f": {"electrons_per_atom": 2.9, "centre_eV": -0.96, "lower_mark_eV": -2.7, "upper_mark_eV": -0.1}, "S 3p": {"electrons_per_atom": 4.6, "centre_eV": -2.91, "lower_mark_eV": -4.3, "upper_mark_eV": -1.9}}, "shares_within_0.3_eV_of_the_valence_band_top_percent": {"U 5f": 87, "U 6d": 6, "S 3p": 5, "the rest": 2}, "shares_within_0.3_eV_of_the_conduction_band_bottom_percent": {"U 5f": 79, "U 6d": 11, "S 3p": 8, "the rest": 3}, "shares_of_the_highest_filled_state_percent": {"U 5f": 72, "U 6d": 17, "S 3p": 8, "the rest": 3}, "shares_of_the_lowest_empty_state_percent": {"U 5f": 87, "U 6d": 7, "S 3p": 3, "the rest": 2}, "other_spins_edge_below_the_valence_band_top_eV": 1.66, "other_spins_edge_above_the_conduction_band_bottom_eV": 0.9, "top_and_bottom_have_opposite_spins": false}, "ground_state": {"method": "r²SCAN+rVV10", "program": "our DFT code", "energy_above_hull_meV_per_atom": 93, "magnetic_order": "ferromagnetic", "kind_of_order_is_decided_in_this_method": false}, "notes_on_the_results": {"notes": ["Part of U 6d lies far down, among the s bands, which pull its lower mark down to −12.8 eV, and can pull its centre too, which comes out at −4.91 eV, so neither is given as a value.", "The highest energy at which Rb 4p holds most of the states is −11.03 eV, and the next band begins 3.55 eV above that.", "The remaining notes are on the crystal's structure and ground state.", "The magnetic order is undecided, since the lowest states are too close to rank with confidence."]}, "run_times": {"this_property": ["Our DFT code, r²SCAN+rVV10 single point with density of states (14 atoms, 5×5×5 k-mesh, 9×9×9 k-mesh for the density of states, spin-polarised): 4.5 min on 16 vCPUs (Intel Xeon)."]}}